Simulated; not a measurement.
{"material": "amorphous As₁₈S₈₂", "family": "infrared chalcogenide glasses", "design": {"base": "S", "second": "As", "second_percent": 18, "third": null, "third_percent": 0, "fourth": null, "fourth_percent": 0}, "nominal_atomic_percent": {"As": 18.0, "S": 82.0}, "method": "A learned potential (a NEP) cooled 6 melts of about 100 atoms (starting temperature 1200 K) at 0.7 K/ps, under 0.3 GPa, and another, PET-MAD, annealed them. r²SCAN+rVV10 then relaxed each glass's atoms and volume at 0 K. The melts were cooled under a load, which was chosen to bring six trial glasses near their measured densities. So fast a quench leaves more disorder than a real glass has, and the composition may really crystallise or unmix. VASP then calculated the cells in r²SCAN+rVV10 at one k-point, without spin. A cell counts as relaxed if no force is over 0.15 eV/Å. A learned potential proposes how the ions follow a strain or a field, and directions in which it slides are pinned. That can leave one cell's modulus a fifth too high. The moduli are Voigt's averages, an upper bound. Neighbours are counted within 0.4 Å of the sum of their covalent radii but not across four-membered rings, and their means are over the atoms. The mean bond length averages each kind of bond's median. The formation energy is from the elements' crystals and molecules, whose runs had their own cutoff and k-meshes, with no correction. The electrons' responses are plain r²SCAN's. The spectrum is of independent electrons on a finer mesh, with the empty bands raised by HSE06's shift. Tauc's line is fitted where α is 100,000 to 400,000 per cm. The index is at 1550 nm, from that spectrum alone. The index leaves out the defects' absorption, below the Tauc gap or under 0.25 eV in r²SCAN. A nearly gapless cell's index can be a fifth from the others'.", "check_against_measurements": {"summary": "Against measurements on chalcogenide films and glasses, this method's mean error, and its root-mean-square error in a change, were: density 3% low and 4% (32 cases, and 1 with no value); Young's modulus 14% low and 20% (32 cases); index 7% high and 11% (18 cases); dielectric constant κ 4% high and 24% (8 cases, and 2 with no value); Tauc gap 22% low and 29% (27 cases). Over amorphous materials of all sorts, they were 1% high and 2% for 50 bond lengths, and 1% high and 13% for 53 coordination numbers. Between like materials the Tauc gap did no better than predicting no change. There were too few cases to judge dielectric constant κ. No formation energy or thermal conductivity was compared.", "properties": {"density": {"bar": "met", "least_change_taken_as_resolved": "10%"}, "Young's modulus": {"bar": "missed, with an error in a change of 20%, against a bar of 13% and 44% for predicting no change", "least_change_taken_as_resolved": "22%"}, "refractive index": {"bar": "missed, with an error in a change of 11%, against a bar of 3.5% and 22% for predicting no change", "least_change_taken_as_resolved": "13%"}, "mean bond length": {"bar": "missed, with an error in a change of 2.7% among films, against a bar of 2% and 22% for predicting no change", "least_change_taken_as_resolved": "4%"}, "mean coordination number": {"bar": "missed, with an error in a change of 13% (15% among films), against a bar of 10% and 69% for predicting no change", "least_change_taken_as_resolved": "17%"}}, "failed": {"Tauc gap, between like materials": "an error in a change of 29%, against a bar of 9% and 24% for predicting no change"}}, "remarks": ["Tauc's line is fitted to the cells' mean r²SCAN spectrum of independent electrons, raised by that much, where α is 100,000 to 400,000 cm⁻¹."], "density_g_per_cm3": {"mean": 2.443, "standard_error": 0.022, "cells": 6}, "youngs_modulus_gpa": {"mean": 10.728, "standard_error": 0.447, "cells": 6}, "refractive_index": {"mean": 2.216, "standard_error": 0.017, "cells": 4}, "static_dielectric_constant": {"mean": 6.1, "standard_error": 0.353, "cells": 2}, "tauc_gap_ev": {"mean": 2.277, "standard_error": 0.055, "cells": 4}, "mean_coordination": {"mean": 2.173, "standard_error": 0.004, "cells": 6}, "mean_bond_length_angstrom": {"mean": 2.168, "standard_error": 0.001, "cells": 6}, "formation_energy_ev_per_atom": {"mean": 0.022, "standard_error": 0.003, "cells": 6}, "reuss_lower_bound_on_youngs_modulus_gpa": 8.279, "neighbours": {"As": {"S": {"number": 3.019, "median_distance_angstrom": 2.288}}, "S": {"As": {"number": 0.663, "median_distance_angstrom": 2.288}, "S": {"number": 1.325, "median_distance_angstrom": 2.048}}}, "spectrum": {"note": "Near and below the gap it includes the defect states that so fast a quench leaves.", "photon_energy_ev": [1.3, 1.8, 2.3, 2.8, 3.3, 3.8, 4.3, 4.8, 5.3], "epsilon_2": [0.697, 0.407, 0.205, 0.801, 2.517, 4.193, 5.289, 5.942, 6.115]}, "notes_on_the_results": {"remarks": ["Cell 1 gave no response to a field. Its gap in r²SCAN is under 0.25 eV, which is too narrow for a finite field.", "Cell 2 gave no response to a field. Its Born charges missed their sum rule by over 0.1 e an atom, as a stalled run's can, and it is left out.", "HSE06's highest filled and lowest empty levels at Γ, which may be a defect's, lie 0.13, 0.94, 2.26, 2.52 eV apart in the cells. It puts the six levels on each side of the gap 0.66 eV further apart, on average, than r²SCAN does.", "The cells' own indices are 2.220, 2.167, 2.247, 2.227, and those cells' mean density is 2.451 g/cm³."]}, "run_times": ["melt and quench on a learned NEP in LAMMPS, and an anneal on PET-MAD-S 1.6, 6 runs (100 atoms): 1,095 to 1,455 s each on 4 vCPUs (AMD EPYC).", "r²SCAN+rVV10 relaxation in VASP, 6 runs (100 atoms): 422 to 1,596 s each on 16 vCPUs (AMD EPYC, Intel Xeon).", "r²SCAN response to a field in VASP, with no result: 66 s on 16 vCPUs (Intel Xeon).", "r²SCAN+rVV10 elastic constants in VASP, 6 runs (100 atoms): 971 to 1,699 s each on 16 vCPUs (AMD EPYC, Intel Xeon).", "HSE06 levels in VASP, 4 runs (100 atoms): 150 to 1,166 s each on 16 vCPUs (AMD EPYC, Intel Xeon).", "r²SCAN optical spectrum in VASP, 4 runs (100 atoms): 432 to 711 s each on 16 vCPUs (AMD EPYC).", "r²SCAN response to a field in VASP, 3 runs (100 atoms): 1,943 to 4,174 s each on 16 vCPUs (AMD EPYC, Intel Xeon).", "r²SCAN+rVV10 force constants in VASP, 2 runs (100 atoms): 482 to 685 s each on 16 vCPUs (AMD EPYC, Intel Xeon)."]}